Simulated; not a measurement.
{"formula": "TaCoIrPt", "space_group": "Pmmm", "property": "orbital make-up of the electronic states", "method": {"name": "r²SCAN, with Löwdin's projections of the states", "program": "our DFT code", "known_error": "In our tests on 61 crystals, our DFT code and VASP agreed within 0.05 eV on a centre and 1 point on a share nine times in ten, but another choice of orbitals often changes a share by 10 to 60% of itself, and typically moves a centre by 0.1 eV, or by 0.3 for an early metal's d and 0.7 for a metal's p."}, "notes": ["Our DFT code projects the states on free atoms' orbitals, made orthogonal by Löwdin's method, and our own script averages over energy, so counts and shares are approximate.", "A shell's centre is the mean energy of the middle 80% of its filled states, over all its element's atoms, and its marks are the means around their 10% and 90% points. Its count includes its share of the bonds, so a formally empty shell has one too.", "Energies are from the Fermi level, and states are counted down to −12 eV, or −17 for Ta 5d. A shell may have gaps between its marks, so its centre is a mean and needn't be a level. Weight in a distant band can pull a mark far out, and the centre too.", "Densities of states are of both spins, and are converged to about 5%, except beside narrow peaks and in dips. Those at the Fermi level are averaged over about 0.1 eV, so beside a steep edge they take in its tail.", "The rest of the states lies in shells that aren't named, such as most elements' outer s, or in no orbital, as between the atoms. Most metals' empty p shells aren't projected on, so their neighbours' counts and shares take in part of that weight.", "These states are calculated without spin–orbit coupling, which would split Ir 5d, Pt 5d and Ta 5d.", "The remaining notes are on the crystal's structure and ground state.", "r²SCAN puts the magnetic metals Cr, Fe and Co too low in energy beside many of their compounds, so one that has been made can seem unstable, most of all where that element is among its competing phases.", "r²SCAN can give a metal moments that are too large, or that the real one lacks, and can choose the wrong order."], "values": {"filled_shells": {"Ta 5d": {"electrons_per_atom": 3.9, "centre_eV": -3.94, "lower_mark_eV": -6.7, "upper_mark_eV": -1.2}, "Co 3d": {"electrons_per_atom": 7.8, "centre_eV": -2.38, "lower_mark_eV": -4.8, "upper_mark_eV": -0.9}, "Ir 5d": {"electrons_per_atom": 8.0, "centre_eV": -3.7, "lower_mark_eV": -6.3, "upper_mark_eV": -1.4}, "Pt 5d": {"electrons_per_atom": 8.8, "centre_eV": -4.66, "lower_mark_eV": -6.5, "upper_mark_eV": -2.0}}, "states_at_the_fermi_level_per_eV_per_atom": 0.3, "mean_states_per_eV_per_atom_in_ranges_from_the_fermi_level": {"−1.5 to 0 eV": 0.75, "−0.3 to 0 eV": 0.25, "0 to 0.3 eV": 0.31, "0 to 1.5 eV": 0.77}, "shares_at_the_fermi_level_percent": {"Co 3d": 32, "Ta 5d": 28, "Ir 5d": 16, "Pt 5d": 14, "the rest": 10}, "states_at_the_fermi_level_per_eV_per_atom_of_its_element": {"Ta 5d": 0.33, "Co 3d": 0.38, "Ir 5d": 0.19, "Pt 5d": 0.17}}, "structure": {"cell": {"a": 3.82, "b": 3.815, "c": 3.928}, "sites": [["Ta", "1a", 0, 0, 0], ["Co", "1d", 0.5, 0, 0.5], ["Ir", "1f", 0.5, 0.5, 0], ["Pt", "1g", 0, 0.5, 0.5]], "relaxed_in": "r²SCAN", "starting_structure": "a calculated one from the Alexandria database"}, "ground_state": {"method": "r²SCAN", "program": "our DFT code", "energy_above_hull_meV_per_atom": 25, "magnetic_order": "antiferromagnetic"}, "notes_on_the_results": {"notes": ["Within 1.5 eV of the Fermi level the density of states, per eV and atom and averaged over about 0.1 eV, is highest (1.34) at the upper end of that range. Within 1.5 eV of the Fermi level it is lowest (0.23) at −0.10 eV."]}, "run_times": {"this_property": ["Our DFT code, r²SCAN single point with density of states (8 atoms, 405 k-points, 2,601-point k-mesh for the density of states, spin-polarised): 18 s on 16 vCPUs (AMD EPYC)."]}}